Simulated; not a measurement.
{"formula": "CuZn(OH)3Cl", "space_group": "P2_1/m", "property": "orbital make-up of the electronic states", "method": {"name": "r²SCAN+U+rVV10 (U = 3 eV on Cu), with Löwdin's projections of the states", "program": "our DFT code", "known_error": "In our tests on eleven compounds of Cr to Ni, VASP's U, which acts on other orbitals than our DFT code's, gave the d states 1 to 9 points more of the valence edge, in one made the lowest empty state another band's, and moved the d states' centre up by up to 0.4 eV and the anion's p down by up to 0.6 in the five where those were compared, while another choice of orbitals often changes a share by 10 to 60% of itself."}, "notes": ["Our DFT code projects the states on free atoms' orbitals, made orthogonal by Löwdin's method, and our own script averages over energy, so counts and shares are approximate.", "A shell's centre is the mean energy of the middle 80% of its filled states, over all its element's atoms, and its marks are the means around their 10% and 90% points. Its count includes its share of the bonds, so a formally empty shell has one too.", "What a shell has below the lowest energy that is counted, as in the 2s bands of N, O and F, is left out, so its count can be short.", "In our tests against measurement (in arXiv:1505.05245 and arXiv:2007.11150), r²SCAN put the d states of Zn and Cd 1.6 to 3.2 eV too high.", "Energies are from the valence-band top, and states are counted down to −12 eV, or −17 for Zn 3d. A shell may have gaps between its marks, so its centre is a mean and needn't be a level. Weight in a distant band can pull a mark far out, and the centre too.", "The U lowers the filled states of the shell that it acts on and raises the empty ones, so these figures depend on its size.", "The shares of the highest filled and the lowest empty state are means over any states that are degenerate with them. Those within 0.3 eV can differ, since a flatter band nearby can outweigh that state.", "The rest of the states lies in shells that aren't named, such as most elements' outer s, or in no orbital, as between the atoms. Most metals' empty p shells aren't projected on, so their neighbours' counts and shares take in part of that weight.", "The remaining notes are on the crystal's structure and ground state.", "In our tests on ten oxides and oxychlorides of divalent Cu, the gap in r²SCAN with a U missed measured ones by 0.4 eV on average, and was from 1.0 too narrow to 0.4 too wide.", "r²SCAN+U+rVV10 can choose the wrong magnetic order, or give one to a crystal that really has none."], "caution": "The crystal's structure or ground state is in some doubt; see the notes after the results.", "values": {"filled_shells": {"Cu 3d": {"electrons_per_atom": 9.2, "centre_eV": -3.3, "lower_mark_eV": -5.6, "upper_mark_eV": -1.4}, "Zn 3d": {"electrons_per_atom": 10.0, "centre_eV": -4.32, "lower_mark_eV": -5.6, "upper_mark_eV": -2.4}, "O 2p": {"electrons_per_atom": 5.2, "centre_eV": -3.87, "lower_mark_eV": -7.2, "upper_mark_eV": -0.8}, "H 1s": {"electrons_per_atom": 0.3, "centre_eV": -6.32, "lower_mark_eV": -7.7, "upper_mark_eV": -2.8}, "Cl 3p": {"electrons_per_atom": 5.7, "centre_eV": -1.91, "lower_mark_eV": -3.9, "upper_mark_eV": -0.8}}, "shares_within_0.3_eV_of_the_valence_band_top_percent": {"O 2p": 67, "Cu 3d": 17, "Zn 3d": 7, "Cl 3p": 7, "the rest": 2}, "shares_within_0.3_eV_of_the_conduction_band_bottom_percent": {"Cu 3d": 68, "O 2p": 25, "Cl 3p": 1, "H 1s": 1, "the rest": 5}, "shares_of_the_highest_filled_state_percent": {"O 2p": 67, "Cu 3d": 22, "Cl 3p": 8, "Zn 3d": 2, "the rest": 2}, "shares_of_the_lowest_empty_state_percent": {"Cu 3d": 70, "O 2p": 22, "H 1s": 1, "the rest": 7}}, "structure": {"cell": {"a": 5.466, "b": 6.338, "c": 5.64, "beta": 91.39}, "sites": [["Cu", "2a", 0, 0, 0], ["Zn", "2e", 0.4888, 0.25, 0.023], ["O", "2e", 0.1381, 0.25, 0.8446], ["O", "4f", 0.3218, 0.5165, 0.1568], ["H", "2e", 0.0994, 0.25, 0.6759], ["H", "4f", 0.3086, 0.5462, 0.3248], ["Cl", "2e", 0.8031, 0.25, 0.3544]], "relaxed_in": "r²SCAN+U+rVV10 (U = 3 eV on Cu)", "starting_structure": "a calculated one from the Materials Project"}, "ground_state": {"method": "r²SCAN+U+rVV10", "program": "our DFT code", "energy_above_hull_meV_per_atom": 1, "magnetic_order": "antiferromagnetic"}, "notes_on_the_results": {"notes": ["The remaining notes are on the crystal's structure and ground state.", "The electrons with a U may settle in several states, and this is the lowest that a search found in this cell."]}, "run_times": {"this_property": ["Our DFT code, r²SCAN+U+rVV10 single point with density of states (36 atoms, 60 k-points, 450-point k-mesh for the density of states, spin-polarised): 72 s on 16 vCPUs (AMD EPYC)."]}}